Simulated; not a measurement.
{"formula": "Rb3Li3Sb2", "space_group": "R-3m", "property": "Mössbauer parameters", "of": {"nucleus": "121Sb"}, "method": {"name": "r²SCAN+rVV10", "program": "dft", "known_error": "In our tests its isomer shifts missed 16 measured ones by 0.5 mm/s on average, and its quadrupole couplings missed 83 measured ones of various elements, three of them Sb's, by 10% in the median."}, "notes": ["The parameters are for atoms at rest. Velocities are for the γ ray of 37.13 keV. The coupling is eQVzz, for the ground level's tabulated quadrupole moment Q of −543 mb (Stone, IAEA, INDC(NDS)-0833, 2021).", "The isomer shift is against InSb, from the density at the nucleus by a straight line that is fitted to the measured shifts of 16 sites. In our tests that line put InSb itself at +0.47 mm/s, and not at zero. How well it ranks similar crystals hasn't been tested.", "Spin–orbit coupling is left out, which can move the gradients at and beside Sb. In our tests it moved some heavy elements' by next to nothing, and Bi's in Bi₂Se₃ by over half.", "The remaining notes are on the crystal's structure and ground state.", "The gap in r²SCAN+rVV10 is typically 20 to 30% too narrow, by our tests."], "values": {"sites": {"Sb": {"isomer_shift_mm_per_s": 1.11, "quadrupole_coupling_mm_per_s": 0.57, "Vzz_1e21_V_per_m2": -1.3, "asymmetry": 0, "Vzz_axis": "along c"}}}, "structure": {"cell": {"a": 6.43, "c": 23.896}, "sites": [["Rb", "3a", 0, 0, 0], ["Rb", "6c", 0, 0, 0.4002], ["Li", "9d", 0.5, 0, 0.5], ["Sb", "6c", 0, 0, 0.2473]], "relaxed_in": "r²SCAN+rVV10", "starting_structure": "a calculated one, made by putting other elements into a structure from the Materials Project or the Crystallography Open Database and relaxing it with the learned potential PET-OMat"}, "ground_state": {"method": "r²SCAN+rVV10", "program": "dft", "energy_above_hull_meV_per_atom": 42, "magnetic_order": "none"}, "notes_on_the_results": {"notes": ["By Löwdin's projections, Sb's valence shell holds 1.73 s and 4.77 p electrons, of which the p orbital along the axis of Vzz holds 1.59 electrons, and the two across it 1.59 each on average. These counts move charge from anions to cations, so they compare only between sites with like neighbours, and to about 0.03 electron. In our tests an imbalance of under 0.2 electron followed the gradient poorly. In a few test crystals an s electron was worth about −19 mm/s of shift, and a p electron +1."]}, "run_times": {"this_property": ["r²SCAN+rVV10 single point with electric field gradients (8 atoms, 196 k-points): 23 s on 4 vCPUs (Intel Xeon).", "r²SCAN+rVV10 single point (8 atoms, 196 k-points): 21 s on 4 vCPUs (Intel Xeon).", "Together these used 2.9 vCPU-minutes."]}}